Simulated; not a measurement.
{"formula": "Li8CdTl3", "space_group": "Cm", "property": "relaxed structure and formation energy", "method": {"name": "r²SCAN", "program": "our DFT code", "known_error": "On alloys and other crystals with few anions or none in our tests, it missed measured formation enthalpies by 0.05 eV per atom and volumes by 1.5% on average. Its competing phases and elements may have used any of our builds. Put on one zero, their energies agreed within 0.13 meV per atom in nine of ten, but about one magnetic run in fifty ended in another state."}, "notes": ["A learned potential took the relaxation's first steps, and DFT finished it. No distortion of lower symmetry was looked for, except any that an order of spins or orbitals brings, so the crystal may be unstable against one.", "The values with spin–orbit coupling rest on a further run, with no atom moved. All the others leave it out. In our tests on six compounds, our DFT code and VASP differed by 0.01 eV per atom on average in the coupling's effect on the formation energy.", "The hull is built from a list of measured and predicted phases of these elements, in the same method. Most of those were relaxed by a learned potential and then loosely by DFT, which in a few left the potential's cell as it was.", "Without spin–orbit coupling, which lowers free atoms of Tl, Pb, Bi and Po, the cohesive energy is too high.", "The states at the Fermi level are averaged over about 0.1 eV.", "A label such as Li1 counts that element's sites, in the structure's order.", "The formation energy is relative to bcc Li, hcp Cd and hcp Tl.", "Our list of phases has no other structure of this formula, so none was compared."], "values": {"formation_energy_eV_per_atom": -0.259, "energy_above_hull_meV_per_atom": 11, "cohesive_energy_eV_per_atom": 1.92, "band_gap_eV": 0.0, "states_at_fermi_level_per_eV_per_atom": 0.32, "unenhanced_sommerfeld_coefficient_mJ_per_K2_per_mol_of_atoms": 0.75, "density_g_per_cm3": 5.77, "volume_Å3_per_atom": 18.75, "magnetic_order": "none", "formation_energy_with_spin_orbit_eV_per_atom": -0.289, "band_gap_with_spin_orbit_eV": 0.0, "states_at_fermi_level_with_spin_orbit_per_eV_per_atom": 0.31, "dimensions_of_bonding": 3, "is_polar": true, "nearest_neighbours_Å": {"Li–Li": 2.79, "Li–Tl": 2.79, "Li–Cd": 2.83}, "neighbours": {"Li1": "6 Li at 2.83 to 2.95 Å, 6 Tl at 2.96 to 3.36 Å and 1 Cd at 2.96 Å", "Li2": "3 Tl (2 at 2.79 and 1 at 2.86 Å), 9 Li (4 at 2.85 to 2.95 and 5 at 3.32 to 3.44 Å) and 2 Cd at 2.88 and 3.36 Å", "Li3": "6 Li at 2.79 to 2.93 Å, 2 Cd at 2.96 and 3.26 Å and 5 Tl (1 at 2.97, 2 at 3.33 and 2 at 3.35 Å)", "Li4": "8 Li (4 at 2.79 to 2.94 and 4 at 3.34 to 3.35 Å), 4 Tl (2 at 2.84, 1 at 2.86 and 1 at 3.40 Å) and 1 Cd at 2.89 Å", "Li5": "6 Li at 2.84 to 2.95 Å, 5 Tl at 2.95 to 3.34 Å and 2 Cd at 3.31 and 3.37 Å", "Li6": "4 Tl (1 at 2.81, 2 at 2.87 and 1 at 3.39 Å), 1 Cd at 2.83 Å and 9 Li (4 at 2.84 to 2.95 and 5 at 3.32 to 3.44 Å)", "Cd": "12 Li at 2.83 to 3.37 Å and 2 Tl at 2.98 Å", "Tl1": "12 Li at 2.81 to 3.40 Å and 2 Tl at 3.07 Å", "Tl2": "12 Li at 2.79 to 3.39 Å, 1 Cd at 2.98 Å and 1 Tl at 3.07 Å"}, "lowest_mixture_of_other_formulas": [{"formula": "Li5Tl2", "space_group": "R-3m", "share_of_atoms": 0.583, "formation_energy_eV_per_atom": -0.269, "structure_is_from": "the Materials Project"}, {"formula": "Li3CdTl", "space_group": "Cmcm", "share_of_atoms": 0.417, "formation_energy_eV_per_atom": -0.271, "structure_is_by_analogy": true}], "energy_above_that_mixture_meV_per_atom": 11}, "structure": {"cell": {"a": 9.399, "b": 9.499, "c": 5.554, "beta": 114.87}, "sites": [["Li", "2a", -0.0039, 0, 0.004], ["Li", "2a", 0.1694, 0, 0.6858], ["Li", "2a", 0.5, 0, 1], ["Li", "2a", 0.6688, 0, 0.6901], ["Li", "4b", 0.0815, 0.2514, 0.3439], ["Li", "4b", 0.4111, 0.2488, 0.6609], ["Cd", "2a", 0.3363, 0, 0.3526], ["Tl", "2a", 0.8383, 0, 0.3657], ["Tl", "4b", 0.2424, 0.2466, 0.9882]], "relaxed_in": "r²SCAN", "before_relaxation": {"source": "a calculated one from the Alexandria database", "space_group": "Cm", "cell": {"a": 9.453, "b": 9.578, "c": 5.556, "beta": 114.88}, "sites": [["Li", "2a", 0, 0, 0], ["Li", "2a", 0.1685, 0, 0.6729], ["Li", "2a", 0.4973, 0, 0.9936], ["Li", "2a", 0.67, 0, 0.6893], ["Li", "4b", 0.0799, 0.253, 0.3378], ["Li", "4b", 0.41, 0.2486, 0.6554], ["Cd", "2a", 0.3418, 0, 0.3575], ["Tl", "2a", 0.8387, 0, 0.3606], ["Tl", "4b", 0.2395, 0.2441, 0.9794]]}}, "notes_on_the_results": {"notes": ["The relaxed crystal is itself among the listed phases, one from Alexandria.", "No moments survive from a start with parallel spins."]}, "run_times": {"relaxation_and_ground_state": ["The learned potential PET-MAD, first guess at the structure, which DFT may not use (12 atoms): 12 s on 4 vCPUs (Intel Xeon).", "Our DFT code, r²SCAN single point, 2 runs (12 atoms): 16 s (144 k-points, light settings) and 23 s (45 k-points, spin-polarised) on 4 vCPUs (Intel Xeon).", "Our DFT code, r²SCAN single point, 2 runs (12 atoms): 13 s (441 k-points) and 13 s (144 k-points, spin-polarised, light settings) on 16 vCPUs (Intel Xeon).", "Our DFT code, r²SCAN relaxation, 2 runs (12 atoms): 34 s (175 k-points, 6 steps) and 37 s (441 k-points, 5 steps) on 16 vCPUs (Intel Xeon).", "Our DFT code, r²SCAN single point with band energies (12 atoms, 245 k-points, bands at 303 k-points): 23 s on 16 vCPUs (Intel Xeon).", "Our DFT code, r²SCAN single point with density of states (12 atoms, 90 k-points, 720-point k-mesh for the density of states): 18 s on 16 vCPUs (Intel Xeon).", "Our DFT code, r²SCAN+SOC single point with density of states (12 atoms, 90 k-points, 720-point k-mesh for the density of states): 21 s on 16 vCPUs (AMD EPYC).", "Together these used 46 vCPU-minutes."]}}